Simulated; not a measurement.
{"title": "SiCl₃CH₃(g) → SiCl₂CH₃* + Cl*, at the two atoms of one dimer (bare Si and bare Si) on otherwise H-covered 3C-SiC(001)-2×1", "sort": "dissociative adsorption", "process": "epitaxy on 3C-SiC from the vapour, or its doping, pretreatment or contamination", "equation": "SiCl₃CH₃(g) → SiCl₂CH₃* + Cl*", "surface": "H-covered 3C-SiC(001)-2×1: rows of dimers, eight to a cell, on the face that ends in Si. Each dangling bond bears H, except at the reacting site. The site is the two atoms of one dimer (Si and Si), which are bare. What it costs to uncover a site isn't counted. In the equation, * marks a group on the surface.", "molecules": ["methyltrichlorosilane"], "series": [{"series": "dissociative adsorption, as the reaction changes (crystal: 3C-SiC; face: (001)-2×1; cover of the other sites: H; at the two atoms of one dimer (bare Si and bare Si))", "what_changes": "the reaction", "here": "SiCl₃CH₃(g) → SiCl₂CH₃* + Cl*"}], "method": {"slab": "The slab has 7 atomic layers, and was built at the bulk's r²SCAN+rVV10 lattice constants. Its lowest two layers are held, as is the underside's ending of H on dimers. The top's reconstruction and cover were chosen, and weren't tested against others. For this record DFT relaxed all but the 48 held atoms of the slab's 142 (Si₆₄C₄₈H₃₀), in a periodic cell of 12.31 by 12.31 Å at 90° (1.52 nm²) that is 27.5 Å high.", "dft": "Plane-wave PAW DFT in our DFT code, with a cutoff of 510 eV (around which the plane waves fade out), a 2×2 mesh of k-points shifted from Γ by 0.5 and 0.5 of a step, Gaussian smearing of 0.02 eV and a dipole correction. Each gas is one molecule in a box, at the same cutoff. Structures were converged on r²SCAN+rVV10's own forces, to 0.03 eV/Å unless a doubt says otherwise, by our optimiser, in which a learned potential only chooses the next point. Each energy is then a single point with a search for lower electronic states, magnetic ones included. The values in HSE06-D3(BJ), rev-vdW-DF2 and RPBE are such single points on r²SCAN+rVV10's structures, and not those methods' own minima or saddles. RPBE has no dispersion term, so can put a state that dispersion binds, as it does a large adsorbed molecule, far too high.", "search": "Paths were searched with the potential PET-MAD (PET-MAD-S 1.6, learned from r²SCAN without spin), with D3(BJ) added. From 2 choices of reacting atoms it relaxed 111 poses with the bonds half made, tried to climb from 16 of them to saddles, and drove the bonds from 10 other starts, and found 10 paths, repeats included. 2 of the lowest paths were then tried in DFT. The record gives one that runs downhill from the gas if there is one, and otherwise the lowest, preferring those without side reactions. Each saddle has a negative curvature in DFT, and was followed down on both sides. A lower path, or another reaction altogether, may exist. Any barrier between the gas and the path's start wasn't searched for in DFT.", "zero_point_terms": "They are harmonic, from the vibrations of 16 atoms at and around the reacting bonds, with all the others held. Each is for r²SCAN+rVV10's own states, and needn't suit a method whose value is between others.", "warnings": "The optimiser's points go through the program's interface for dynamics, which can warn of a trajectory's energy whenever the search jumps to an unrelated structure. A real change of electronic state at a given structure shows against its single point, and is then listed as a doubt."}, "known_errors": ["This sort of step missed our check against measurements. Against 3 measured activation energies of hydrides' and HCl's sticking on Si(001) and Ge(001), with zero-point terms added and the lowest of our mechanisms for each, r²SCAN+rVV10 was off by 0.33 eV on average (98% of their mean size), and too low in each. On the same structures the error was 0.26 eV (77%) in HSE06-D3(BJ), 0.21 eV (62%) in rev-vdW-DF2, 0.19 eV (57%) in RPBE. An apparent activation energy of sticking is only a rough measure of the saddle's energy from the gas.", "In 94 random steps of this kind, a second search with two to four times the tries found a path more than 0.1 eV lower, or one with no barrier, in 6, where barriers averaged 1.0 eV. Six slower ones hadn't ended, and neither search can find a mechanism that wasn't among its routes.", "On our structures, mostly of non-metals, VASP's single points repeated 133 of r²SCAN+rVV10's barriers to 0.008 eV on average (1% of their mean size), and 159 reaction energies to 0.012 eV (1%). A finer k-mesh moved such values by under 0.01 eV on average (under 1%), and by 0.17 eV at most.", "Energies are electronic ones, extrapolated to no smearing, with no zero-point, thermal or entropy terms and no spin–orbit coupling. They hold for this slab and coverage, and the slab's size wasn't varied for this case."], "reacting_bonds": {"site_and_mechanism": "SiCl₂CH₃ goes to a surface Si atom and Cl to the other", "bonds_to_form": ["Si143–Si12", "Cl148–Si11"], "bonds_to_break": ["Si143–Cl148"]}, "outcome": "One saddle was found on the path.", "values": [{"quantity": "barrier", "definition": "The energy of the saddle less that of the path's start.", "eV": {"r²SCAN+rVV10": 0.15, "HSE06-D3(BJ)": 0.12, "rev-vdW-DF2": 0.16, "RPBE": 0.28}, "agreement": "The slab's 3 methods with dispersion span 0.04 eV, or 27% of r²SCAN+rVV10's value.", "zero_point_term_to_add_eV": {"r²SCAN+rVV10": 0.01}}, {"quantity": "saddle's energy from the gas", "definition": "The energy of the saddle less that of the reactants apart. It's negative where the saddle lies below the gas's level.", "eV": {"r²SCAN+rVV10": -0.39, "HSE06-D3(BJ)": -0.67, "rev-vdW-DF2": -0.35, "RPBE": 0.6}, "agreement": "The slab's 3 methods with dispersion agree on the sign, and span 0.32 eV, or 82% of r²SCAN+rVV10's value. RPBE, without dispersion, has the opposite sign to r²SCAN+rVV10.", "zero_point_term_to_add_eV": {"r²SCAN+rVV10": 0.03}}, {"quantity": "reverse barrier", "definition": "The energy of the saddle less that of the path's end.", "eV": {"r²SCAN+rVV10": 2.41, "HSE06-D3(BJ)": 2.56, "rev-vdW-DF2": 2.2, "RPBE": 1.96}, "agreement": "The slab's 3 methods with dispersion span 0.36 eV, or 15% of r²SCAN+rVV10's value.", "zero_point_term_to_add_eV": {"r²SCAN+rVV10": -0.04}}, {"quantity": "largest rise", "definition": "Each method's own largest rise from one state to a later one, between the reactants and the products, among the states that it calculated. In r²SCAN+rVV10 it's from the path's start to the saddle.", "eV": {"r²SCAN+rVV10": 0.15, "HSE06-D3(BJ)": 0.12, "rev-vdW-DF2": 0.16, "RPBE": 0.6}, "agreement": "The slab's 3 methods with dispersion span 0.04 eV, or 27% of r²SCAN+rVV10's value.", "zero_point_term_to_add_eV": {"r²SCAN+rVV10": 0.01}}, {"quantity": "adsorption energy", "definition": "The energy of the path's start less that of the reactants apart. It's negative where the gas binds, before it reacts. Only places near the reacting sites were searched.", "eV": {"r²SCAN+rVV10": -0.55, "HSE06-D3(BJ)": -0.79, "rev-vdW-DF2": -0.51, "RPBE": 0.32}, "agreement": "The slab's 3 methods with dispersion agree on the sign, and span 0.28 eV, or 51% of r²SCAN+rVV10's value. RPBE, without dispersion, has the opposite sign to r²SCAN+rVV10.", "zero_point_term_to_add_eV": {"r²SCAN+rVV10": 0.02}}, {"quantity": "reaction energy", "definition": "The energy of the path's end less that of the reactants apart. It's negative where the step releases energy. The product is the minimum in which this path ends, and may not be the lowest.", "eV": {"r²SCAN+rVV10": -2.81, "HSE06-D3(BJ)": -3.23, "rev-vdW-DF2": -2.55, "RPBE": -1.36}, "agreement": "The slab's 3 methods with dispersion agree on the sign, and span 0.68 eV, or 24% of r²SCAN+rVV10's value. RPBE, without dispersion, has the same sign as r²SCAN+rVV10.", "zero_point_term_to_add_eV": {"r²SCAN+rVV10": 0.07}}], "rate_constants": {"about": "log₁₀ of rates in s⁻¹ over one saddle at one site, by harmonic transition-state theory. Each takes its method's energies, and r²SCAN+rVV10's quantum vibrations of the atoms that the zero-point terms cover, with those under 50 cm⁻¹ raised to that. The spread is that of the methods with dispersion. It isn't the whole error, since tunnelling, other paths, anharmonic motion and the other atoms' entropy are left out. None is given where a barrier is too low for the theory, or from a molecule that the method binds by under 3kT. They haven't been checked against measurements, and aren't rates of growth or etching.", "tables": [{"of": "From the gas over the saddle. It's for a free site and an ideal gas at 1 Torr, and holds while adsorbed molecules mostly desorb again. None is given where they would mostly fill the site.", "rates": [{"celsius": 1100, "log10_per_second": {"r²SCAN+rVV10": 1.8, "HSE06-D3(BJ)": 2.9, "rev-vdW-DF2": 1.7, "RPBE": -1.8}, "spread_in_decades": 1.2}, {"celsius": 1350, "log10_per_second": {"r²SCAN+rVV10": 1.8, "HSE06-D3(BJ)": 2.6, "rev-vdW-DF2": 1.6, "RPBE": -1.3}, "spread_in_decades": 1.0}, {"celsius": 1600, "log10_per_second": {"r²SCAN+rVV10": 1.7, "HSE06-D3(BJ)": 2.5, "rev-vdW-DF2": 1.6, "RPBE": -0.9}, "spread_in_decades": 0.9}]}, {"of": "From the path's start over the saddle. The molecule can desorb instead, so this doesn't rank gases by how readily they react.", "rates": [{"celsius": 1100, "log10_per_second": {"r²SCAN+rVV10": 11.3, "HSE06-D3(BJ)": 11.4, "rev-vdW-DF2": 11.3, "RPBE": null}, "spread_in_decades": 0.1}, {"celsius": 1350, "log10_per_second": {"r²SCAN+rVV10": 11.4, "HSE06-D3(BJ)": 11.5, "rev-vdW-DF2": 11.3, "RPBE": null}, "spread_in_decades": 0.2}, {"celsius": 1600, "log10_per_second": {"r²SCAN+rVV10": 11.4, "HSE06-D3(BJ)": 11.5, "rev-vdW-DF2": null, "RPBE": null}}]}, {"of": "Backwards from the path's end over the saddle.", "rates": [{"celsius": 1100, "log10_per_second": {"r²SCAN+rVV10": 4.7, "HSE06-D3(BJ)": 4.1, "rev-vdW-DF2": 5.4, "RPBE": 6.3}, "spread_in_decades": 1.3}, {"celsius": 1350, "log10_per_second": {"r²SCAN+rVV10": 6.0, "HSE06-D3(BJ)": 5.6, "rev-vdW-DF2": 6.7, "RPBE": 7.4}, "spread_in_decades": 1.1}, {"celsius": 1600, "log10_per_second": {"r²SCAN+rVV10": 7.0, "HSE06-D3(BJ)": 6.6, "rev-vdW-DF2": 7.6, "RPBE": 8.2}, "spread_in_decades": 1.0}]}]}, "notes": ["HSE06-D3(BJ)'s values are less sure, since the program warned of the surface before the step (dispersion reference change)."], "states": {"about": "All of these are r²SCAN+rVV10's, unless a key names another method. An atom's number is its place in the cell, and a bonded neighbour is any atom within about 1.3 times the sum of the covalent radii, which at a saddle can be a mere contact. Energies count from the surface before the step, with any arriving gas far away. An imaginary wavenumber is from DFT's curvature along a direction that the optimiser's model gave, so its size is a lower limit. Stiff vibrations are the harmonic ones above 1300 cm⁻¹, of the atoms around the reacting bonds alone. Bader's charges are left out where their basins were doubtful, and on a slab with covalent bonds between like atoms, where their signs can mislead. Löwdin's are on another scale, and are too positive by the electrons that their orbitals miss, as their mean shows. A slab's gap and edges are those of the whole thin slab at its k-points, surface states and underside included, so they aren't the material's own. Those points omit Γ, so they can overstate even the slab's gap, and serve only to compare states. Where a molecule has no bound empty level, its LUMO is a state of its box. The dipole is the whole cell's, and is positive where its positive end is on top.", "in_order": [{"state": "the surface before the step", "is": "a minimum", "bonded_neighbours_Å": {"Si11": "C23 1.99, C27 1.99, Si12 2.37", "Si12": "C24 1.83, C28 1.83, Si11 2.37"}, "loewdin_charges_e": {"Si11": 0.19, "Si12": 0.81, "mean of all atoms": 0.04}, "gap_eV": {"r²SCAN+rVV10": 1.06, "HSE06-D3(BJ)": 1.6}, "band_edges_from_the_vacuum_eV": {"r²SCAN+rVV10": {"highest_filled": -4.86, "lowest_empty": -3.8}, "HSE06-D3(BJ)": {"highest_filled": -5.11, "lowest_empty": -3.51}}, "dipole_e_Å": 0.04}, {"state": "the arriving gas", "is": "a molecule of SiCH₃Cl₃", "lengths_Å": {"Si143–Cl148": 2.04}, "stiff_vibrations_per_cm": [1442, 1444, 3042, 3129, 3130], "bonded_neighbours_Å": {"Si143": "C144 1.84, Cl148 2.04, Cl150 2.04, Cl149 2.04", "Cl148": "Si143 2.04"}, "loewdin_charges_e": {"Si143": 1.22, "Cl148": -0.23, "mean of all atoms": 0.05}, "homo_lumo_gap_eV": {"r²SCAN+rVV10": 7.47, "HSE06-D3(BJ)": 8.01}}, {"state": "the path's start", "is": "a minimum", "energy_eV": -0.55, "lengths_Å": {"Si143–Si12": 4.06, "Cl148–Si11": 2.59, "Si143–Cl148": 2.12}, "stiff_vibrations_per_cm": [1426, 1441, 3006, 3098, 3123], "bonded_neighbours_Å": {"Si11": "C23 1.84, C27 1.85, Si12 2.37, Cl148 2.59", "Si12": "C24 1.98, C28 1.98, Si11 2.37", "Si143": "C144 1.83, Cl149 2.02, Cl150 2.03, Cl148 2.12", "Cl148": "Si143 2.12, Si11 2.59"}, "loewdin_charges_e": {"Si11": 0.77, "Si12": 0.12, "Si143": 1.21, "Cl148": -0.12, "mean of all atoms": 0.04}, "gap_eV": {"r²SCAN+rVV10": 1.57, "HSE06-D3(BJ)": 2.08}, "dipole_e_Å": 0.43}, {"state": "the saddle", "is": "a saddle", "energy_eV": -0.39, "lengths_Å": {"Si143–Si12": 3.35, "Cl148–Si11": 2.28, "Si143–Cl148": 2.25}, "angles_deg": {"Cl148–Si143–Si12": 75, "Si143–Cl148–Si11": 108}, "imaginary_wavenumber_per_cm": 79, "stiff_vibrations_per_cm": [1423, 1434, 3021, 3112, 3158], "bonded_neighbours_Å": {"Si11": "C23 1.85, C27 1.85, Cl148 2.28, Si12 2.33", "Si12": "C24 1.96, C28 1.97, Si11 2.33", "Si143": "C144 1.84, Cl149 2.03, Cl150 2.08, Cl148 2.25", "Cl148": "Si143 2.25, Si11 2.28"}, "loewdin_charges_e": {"Si11": 0.78, "Si12": 0.17, "Si143": 1.11, "Cl148": -0.05, "mean of all atoms": 0.04}, "gap_eV": {"r²SCAN+rVV10": 1.77, "HSE06-D3(BJ)": 2.24}, "dipole_e_Å": 0.21}, {"state": "the path's end", "is": "a minimum", "energy_eV": -2.81, "lengths_Å": {"Si143–Si12": 2.42, "Cl148–Si11": 2.06, "Si143–Cl148": 3.73}, "stiff_vibrations_per_cm": [1442, 1445, 3023, 3109, 3129], "bonded_neighbours_Å": {"Si11": "C23 1.87, C27 1.87, Cl148 2.06, Si12 2.38", "Si12": "C28 1.90, C24 1.91, Si11 2.38, Si143 2.42", "Si143": "C144 1.86, Cl149 2.07, Cl150 2.07, Si12 2.42", "Cl148": "Si11 2.06"}, "loewdin_charges_e": {"Si11": 0.83, "Si12": 0.48, "Si143": 0.91, "Cl148": -0.22, "mean of all atoms": 0.04}, "gap_eV": {"r²SCAN+rVV10": 2.49, "HSE06-D3(BJ)": 3.04}, "dipole_e_Å": -0.01}]}, "structures": {"about": "Positions in Å of the reacting groups and the atoms that hold them, with the vacuum along +z. The slab is periodic in its plane, so two bonded atoms may be printed a cell apart. The minima and saddles are r²SCAN+rVV10's.", "the path's start": "Si11 6.73 6.16 13.61; Si12 9.07 6.15 13.97; C23 6.17 4.61 12.78; C24 9.22 4.60 12.75; C27 6.17 7.70 12.78; C28 9.22 7.71 12.75; Si143 7.16 6.10 17.55; C144 8.31 7.52 17.47; H145 8.92 7.54 18.38; H146 8.96 7.40 16.60; H147 7.75 8.46 17.39; Cl148 5.73 6.19 15.99; Cl149 8.06 4.30 17.45; Cl150 5.98 6.17 19.20", "the saddle": "Si11 6.66 6.16 13.63; Si12 8.97 6.15 13.95; C23 6.16 4.60 12.78; C24 9.22 4.60 12.77; C27 6.16 7.71 12.77; C28 9.22 7.70 12.77; Si143 7.83 6.18 17.10; C144 8.98 7.61 17.27; H145 9.19 7.73 18.33; H146 9.89 7.44 16.70; H147 8.50 8.52 16.91; Cl148 5.98 6.21 15.81; Cl149 8.55 4.29 17.27; Cl150 6.62 6.38 18.78", "the path's end": "Si11 6.53 6.15 13.78; Si12 8.90 6.16 13.86; C23 6.18 4.61 12.78; C24 9.23 4.61 12.80; C27 6.17 7.70 12.78; C28 9.23 7.70 12.79; Si143 9.33 6.19 16.25; C144 10.93 6.26 17.19; H145 10.65 6.29 18.25; H146 11.55 5.38 17.02; H147 11.50 7.15 16.95; Cl148 5.65 6.14 15.64; Cl149 8.37 4.52 17.00; Cl150 8.28 7.82 16.96"}, "run_times": ["relaxations with the learned potential PET-MAD and D3(BJ) (142 atoms): 204 s on 8 vCPUs (AMD EPYC).", "search for the step's paths with the learned potential PET-MAD and D3(BJ) (150 atoms): 1,960 s on 16 vCPUs (AMD EPYC).", "r²SCAN+rVV10 relaxation in our DFT code, with the learned potential PET-MAD choosing the steps, 3 runs (142 to 150 atoms): 125 to 282 s each on 16 vCPUs (AMD EPYC, Intel Xeon).", "r²SCAN+rVV10 single point in our DFT code, with a search for lower electronic states, 6 runs (142 to 150 atoms): 115 to 338 s each on 16 vCPUs (AMD EPYC, Intel Xeon, Intel Xeon 6975P-C).", "r²SCAN+rVV10 relaxation of a molecule in our DFT code, with the learned potential PET-MAD choosing the steps (8 atoms): 47 s on 8 vCPUs (Intel Xeon).", "r²SCAN+rVV10 single point of a molecule in our DFT code, with a search for lower electronic states (8 atoms): 38 s on 8 vCPUs (Intel Xeon).", "r²SCAN+rVV10 search for saddles and their ends in our DFT code, with the learned potential PET-MAD choosing the steps (150 atoms): 905 s on 16 vCPUs (AMD EPYC).", "rev-vdW-DF2 single point of a molecule in our DFT code, with a search for lower electronic states (8 atoms): 15 s on 8 vCPUs (AMD EPYC).", "RPBE single point of a molecule in our DFT code, with a search for lower electronic states (8 atoms): 8 s on 8 vCPUs (AMD EPYC).", "HSE06-D3(BJ) single point of a molecule in our DFT code, with a search for lower electronic states (8 atoms): 18 s on 8 vCPUs (AMD EPYC).", "rev-vdW-DF2 single point in our DFT code, with a search for lower electronic states (142 atoms): 197 s on 16 vCPUs (Intel Xeon).", "RPBE single point in our DFT code, with a search for lower electronic states (142 atoms): 203 s on 16 vCPUs (Intel Xeon).", "HSE06-D3(BJ) single point in our DFT code, with a search for lower electronic states (142 atoms): 31 s on one H100.", "rev-vdW-DF2 single points on 3 structures in our DFT code, with a search for lower electronic states (150 atoms): 613 s on 16 vCPUs (Intel Xeon).", "RPBE single points on 3 structures in our DFT code, with a search for lower electronic states (150 atoms): 715 s on 16 vCPUs (Intel Xeon).", "HSE06-D3(BJ) single points on 3 structures in our DFT code, with a search for lower electronic states (150 atoms): 63 s on one H100.", "r²SCAN+rVV10 force constants by finite differences in our DFT code, 4 runs (142 to 150 atoms): 1,690 to 3,244 s each on 16 vCPUs (Intel Xeon).", "r²SCAN+rVV10 force constants by finite differences in our DFT code (8 atoms): 116 s on 8 vCPUs (AMD EPYC)."]}